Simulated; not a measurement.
{"formula": "Ba13Sr2", "space_group": "P-1", "property": "electric field gradients and quadrupole couplings", "method": {"name": "r²SCAN", "program": "dft", "known_error": "In our tests on 74 crystals, none a known magnet or with a U, 83 quadrupole couplings lay typically 10% from the measured ones, but small ones can be far off, and in four salts with nearly degenerate d orbitals Fe's Mössbauer splittings were mostly 1.6 to 3 times too large."}, "caution": "Some of these results are doubtful; see the notes after them.", "values": {"sites": null}, "structure": {"cell": {"a": 8.248, "b": 11.335, "c": 11.444, "alpha": 67.07, "beta": 81.78, "gamma": 83.71}, "sites": [["Ba", "1a", 0, 0, 0], ["Ba", "2i", 0.1331, 0.7959, 0.4686], ["Ba", "2i", 0.1994, 0.2013, 0.1993], ["Ba", "2i", 0.2649, 0.5977, 0.933], ["Ba", "2i", 0.3336, 0.0023, 0.6646], ["Ba", "2i", 0.3935, 0.4037, 0.3992], ["Ba", "2i", 0.4664, 0.7996, 0.1342], ["Sr", "2i", 0.068, 0.3989, 0.733]], "relaxed_in": "r²SCAN", "starting_structure": "a calculated one from the Alexandria database"}, "ground_state": {"method": "r²SCAN", "program": "dft", "energy_above_hull_meV_per_atom": 0, "magnetic_order": "ferromagnetic", "kind_of_order_is_decided_in_this_method": false}, "notes_on_the_results": {"notes": ["The run for the nuclei lost most of the crystal's weak moments, so its values aren't those of the magnetic state.", "The gradients are for atoms at rest. Vzz is the tensor's principal value of largest size, in 10²¹ V/m², and η its asymmetry. C_Q is the size of eQVzz/h, for ¹³⁷Ba, which has spin 3/2 and Q = +236 mb (Stone, IAEA, INDC(NDS)-0833, 2021). A site's number counts its element's sites in the structure's order. None is given as a value, since a gradient at Ba didn't settle.", "The gradient at Ba1 didn't settle, since its Vzz of about −2.19 changes by 1.64 on a coarser mesh of k-points.", "The gradient at Ba2 didn't settle, since its Vzz of about +1.28 changes by 1.83 on a coarser mesh of k-points.", "The gradient at Ba3 didn't settle, since its Vzz of about −0.70 changes by 1.17 on a coarser mesh of k-points.", "The gradient at Ba4 didn't settle, since its Vzz of about −1.28 changes by 1.33 on a coarser mesh of k-points.", "The gradient at Ba5 didn't settle, since its Vzz of about −1.35 changes by 1.50 on a coarser mesh of k-points.", "The gradient at Ba6 didn't settle, since its Vzz of about −1.44 changes by 1.81 on a coarser mesh of k-points.", "The gradient at Ba7 didn't settle, since its Vzz of about −1.65 changes by 1.65 on a coarser mesh of k-points.", "Vzz at other sites: Sr +0.33 (with η = 0.92, so of unsure sign). Vzz at Sr is unsure, since it changes much with the k-points.", "At another element's site that isn't called unsure, a coarser mesh of k-points may change the gradient by up to a quarter, or by 0.04 × 10²¹ V/m² where it is small.", "The remaining notes are on the crystal's structure and ground state.", "The magnetic order is undecided, since a rougher run with opposed spins, which are slight within the atomic spheres, ended near or below parallel spins and wasn't followed up. DFT often gives a metal weak moments that the real one lacks, so this one's may not be real."]}, "run_times": {"this_property": ["r²SCAN single point with electric field gradients, 2 runs (15 atoms, spin-polarised): 36 min (200 k-points) and 50 min (96 k-points) on 32 vCPUs (AMD EPYC)."]}}